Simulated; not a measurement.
{"formula": "Zr8Te2S", "space_group": "C2/m", "property": "Bader charges", "method": {"name": "r²SCAN, with Bader's analysis of the density", "program": "our DFT code", "known_error": "In our tests on over 100 crystals, our DFT code's and VASP's mean charges of an element differed by 0.01 e in the median, and by about 0.3 e at most, in perchlorates, where our DFT code's match a calculation with all the electrons."}, "notes": ["Sites are numbered by element in the order of the structure's list, and are given only where an element's atoms differ by 0.05 e or more.", "A Bader charge is not an oxidation state: in a salt it's usually smaller, and in an alloy it also counts how the atoms share the space.", "Our own script averages the atoms' charges, and gives any maximum of the density on a bond between two like atoms of a non-metal or metalloid to those atoms.", "Electrons between the atoms, as in an electride, count as an atom's unless the density has a maximum there.", "The values leave out spin–orbit coupling."], "values": {"mean_charges_e": {"Zr": 0.61, "Te": -1.58, "S": -1.71}, "charges_of_unlike_sites_e": {"Zr1": 0.22, "Zr2": 0.94, "Zr3": 0.33, "Zr4": 0.94}, "mean_basin_volumes_Å3": {"Zr": 20.3, "Te": 30.1, "S": 22.0}}, "structure": {"cell": {"a": 16.53, "b": 3.8, "c": 7.812, "beta": 95.05}, "sites": [["Zr", "4i", 0.0872, 0, 0.5161], ["Zr", "4i", 0.158, 0, 0.0356], ["Zr", "4i", 0.297, 0, 0.6478], ["Zr", "4i", 0.4883, 0, 0.7771], ["Te", "4i", 0.3238, 0, 0.2488], ["S", "2a", 0, 0, 0]], "relaxed_in": "r²SCAN", "starting_structure": "a calculated one from the Alexandria database"}, "ground_state": {"method": "r²SCAN", "program": "our DFT code", "energy_above_hull_meV_per_atom": 40, "magnetic_order": "none"}, "run_times": {"this_property": ["Our DFT code, r²SCAN single point with Bader charges (11 atoms, 400 k-points): 26 s on 16 vCPUs (AMD EPYC)."]}}